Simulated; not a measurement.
{"fragment": "WF6", "formula": "WF6", "covered_by": "CH3*, 6 in the cell, or 4.8 a nm²", "face": "tetragonal WSi₂(112)", "about": "Part of a network of reactions for the thermal atomic layer deposition of WSi2 on itself. The slab was cut from the crystal at rev-vdW-DF2's lattice (a = 3.226, c = 7.858 Å), and is 8.4 Å thick, with its lowest 57% of atoms held and Si outermost. In rev-vdW-DF2 it had the lowest surface energy of 19 endings of 9 low-index faces that aren't polar, each in its smallest cell, at chemical potentials midway between those of the film's equilibria with its two neighbouring solids. In rev-vdW-DF2's tests of this slab with Cl, CO and an adatom, a finer k-mesh than the energies' moved an energy of adsorption by up to 0.005 eV (0.3%), a wider cell (where the site was the same) by 0.04 eV (2.4%), and more held layers by 0.09 eV (5.5%), where the percentages are of those energies' mean size. Its outer atoms shift off their symmetric places, in patterns that lie within 0.02 eV a cell of one another. The film is taken to be this form of the crystal, though it may grow in another, or be amorphous.", "method": "Plane-wave PAW DFT in our DFT code. rev-vdW-DF2 made the structures and vibrations, from starts that learned potentials proposed, and r²SCAN+rVV10, optB88-vdW and RPBE are single points on those structures. optB88-vdW is close kin to rev-vdW-DF2, so their agreement shows little. RPBE has no dispersion, so it binds large fragments too weakly, to the slab and to each other. A star marks what is adsorbed. Energies are electronic, with no zero-point energy unless they say so. PET-MAD ran with D3 dispersion. The slab is W24Si60, with its lowest 48 atoms held, in a cell of 1.24 nm² by 27.5 Å, with a dipole correction. Its k-mesh is 2×2 shifted for structures and 3×3 for energies, which are extrapolated from a Gaussian smearing of 0.2 eV. Each energy had a search for lower electronic states. rev-vdW-DF2's also tested for a magnet, and the other methods have spin only where it found one. In a bond or a structure the slab's atoms are marked (s) and the layer's (l), and z is from the slab's highest atom under the layer alone. Atoms count as bonded within 1.22 times the sum of their covalent radii plus 0.1 Å, and hollows of different stacking aren't told apart. Wavenumbers are with the slab held still, so by the reduced mass the stretch of a bond to one of its atoms is too low, by up to about half where that atom is much the lighter. The layer is held still too, so the stretch of a heavy atom's bond to one of its light atoms can be several times too low. The layer's copies are spectators, and whatever the equation names is added to them. Every structure has that same count, which stay whole on the slab but are arranged anew, and its energy is taken against the layer alone, as its own search arranged it, which needn't be the lowest way. What is added can squeeze the spectators into the rest of a small cell, which can cost more than on a wide face at this coverage. Only a metal atom that is added, bare or in a complex, may bond to spectators, and not if one of its ligands is their like. Any other bond to one counts as another species, and so as another step. Whether such a layer would form, or last at a process's temperature, isn't tested here.", "the_layer_alone_in_rev-vdW-DF2": {"copies_by_their_bonds": {"C to 1 Si": 6}}, "known_errors": ["Against 9 binding energies of H, O and small molecules on Ru, Rh and Ir, derived from measurements, the mean absolute error was 0.33 eV (29% of the mean size) in rev-vdW-DF2, 0.49 (43%) in r²SCAN+rVV10, 0.33 (29%) in optB88-vdW and 0.29 (25%) in RPBE. In rev-vdW-DF2, all of them were too strong. RPBE's error is mostly that of NH₃ and two alkanes, which it binds too weakly or not at all. In rev-vdW-DF2, 7 differences between them of over 0.2 eV (0.61 on average) were 25% off, and 100% had the right sign. So rev-vdW-DF2 missed our pass mark (0.2 eV and 25%, with differences under 50% off and 85% right in sign). Trends between faces are barely tested. No measured case had a halogen, a precursor or a large ligand, or was on Mo or a compound.", "In all 26 whole reactions that were checked against tabulated enthalpies (of metal halides, carbonyls and RuO₄), all four methods put the way from the gaseous precursor to the film too far uphill, by a mean 1.6 to 1.9 eV a molecule (47% to 57% of the mean size). Their spread doesn't show this error, and how it's shared among the steps is unknown.", "That check is of clean faces. Among spectators only two values were checked, water's binding among O on Ru and CO's barrier to burning among O on Rh (with 0.44 of a layer, against the measured 0.5), and the mean absolute error was 0.18 eV (20% of the mean size) in rev-vdW-DF2, 0.33 (37%) in r²SCAN+rVV10, 0.18 (21%) in optB88-vdW and 0.27 (30%) in RPBE. These are too few for a pass.", "A lower arrangement may exist. A fragment that is no step's reactant has seldom had such a start.", "Of 161 random states and tops on covered faces, a search twice as long from another seed found one lower by over 0.1 eV for 29 (18%), by 1.12 eV at most, and only a higher one for 25. It found one for 1 of the 2 that had none.", "In 14 random cases with no spin in the narrower cells, VASP's r²SCAN+rVV10 gave the saddles' heights over their two ends within 0.008 eV of this program's on average (1.0% of their mean size), and 0.04 eV at worst."], "search": "The learned potential PET-MAD relaxed 56 starts, and then 32 changes to the lowest. The starts brought the free molecule down onto the layer or into a hole in it, or took its poses from the clean face, so a lower form may lie behind a barrier. Another learned potential relaxed the lowest again. DFT relaxed 2 of the proposed structures.", "reaction": "WF6(g) → WF6*", "its_energy_eV": {"covered": {"rev-vdW-DF2": -0.48, "r²SCAN+rVV10": -0.53, "optB88-vdW": -0.65, "RPBE": -0.01, "range": "0.64 eV, 153% of their mean size (0.17 eV without RPBE)", "signs": "too near zero to tell"}, "clean": {"rev-vdW-DF2": -0.97, "r²SCAN+rVV10": -1.44, "optB88-vdW": -1.13, "RPBE": -0.26}}, "rise_from_the_clean_face_eV": {"rev-vdW-DF2": 0.49, "r²SCAN+rVV10": 0.91, "optB88-vdW": 0.48, "RPBE": 0.25, "range": "0.66 eV, 124% of their mean size (0.43 eV without RPBE)", "signs": "agree"}, "in_rev-vdW-DF2": {"bonded": "it lies clear of the slab", "bonded_on_the_clean_face": "F to 1 Si (×2)", "bonds_to_the_slab_Å": "none, and the nearest contact is 3.47 Å", "own_bonds_Å": {"W1–F2": 1.87, "W1–F3": 1.87, "W1–F4": 1.89, "W1–F5": 1.87, "W1–F6": 1.87, "W1–F7": 1.86}, "bader_charge_e": -0.37, "bader_charges_e": {"W1": 3.23, "F2": -0.6, "F3": -0.6, "F4": -0.63, "F5": -0.6, "F6": -0.6, "F7": -0.58}, "work_function_eV": {"the_layer_alone": 4.12, "with_it": 5.19}, "moment_of_the_cell_μB": 0.33, "wavenumbers_cm-1": "18 20 25 33 47 51 142 143 145 233 233 236 255 258 259 560 565 632 648 650 679", "to_the_nearest_spectators_Å": ["F4–H(l) 2.52", "F4–H(l) 2.53", "F6–H(l) 2.61"], "structure_Å": "W1 0.00 0.00 4.63; F2 -1.33 1.31 4.60; F3 -1.32 -1.33 4.64; F4 -0.04 -0.04 2.74; F5 1.32 1.33 4.53; F6 1.32 -1.32 4.60; F7 0.04 0.04 6.48; H(l) -0.52 -2.47 2.28; H(l) -2.47 -0.54 2.28; H(l) 2.56 -0.97 2.33"}, "notes": ["WF6* is bound differently on the clean face (F to 1 Si (×2)), so the two faces' values are of unlike states."], "run_times": ["a search for a fragment's layers with the learned potential PET-MAD (156 atoms): 7,983 s on 16 vCPUs (AMD EPYC).", "anneals by molecular dynamics, and relaxations with a learned potential, and not DFT (108 atoms): 103 s on one shared H100.", "relaxations with a learned potential, and not DFT, 2 runs (108 to 115 atoms): 1 s each on one shared H100.", "rev-vdW-DF2 relaxation of a slab in our DFT code, 3 runs (108 to 115 atoms): 119 to 694 s each on 16 vCPUs (AMD EPYC, Intel Xeon).", "rev-vdW-DF2 single point on a slab in our DFT code, with a search for lower electronic states, 3 runs (108 atoms): 53 to 310 s each on 16 vCPUs (AMD EPYC, Intel Xeon).", "a search for a fragment's poses with the learned potential PET-MAD (91 atoms): 800 s on 16 vCPUs (AMD EPYC).", "a search for a fragment's poses among spectators with the learned potential PET-MAD (115 atoms): 377 s on 16 vCPUs (AMD EPYC).", "r²SCAN+rVV10 single point on a slab in our DFT code, with a search for lower electronic states (108 atoms): 257 s on 16 vCPUs (Intel Xeon).", "optB88-vdW single point on a slab in our DFT code, with a search for lower electronic states (108 atoms): 39 s on 16 vCPUs (AMD EPYC).", "RPBE single point on a slab in our DFT code, with a search for lower electronic states (108 atoms): 44 s on 16 vCPUs (Intel Xeon).", "rev-vdW-DF2 single point on a slab in our DFT code, with a search for lower electronic states (115 atoms): 160 s on 32 vCPUs (AMD EPYC).", "rev-vdW-DF2 force constants of an adsorbate by finite differences in our DFT code, 2 runs (115 atoms): 390 to 1,371 s each on 16 vCPUs (AMD EPYC, Intel Xeon).", "r²SCAN+rVV10 single point on a slab in our DFT code, with a search for lower electronic states (115 atoms): 401 s on 32 vCPUs (AMD EPYC).", "optB88-vdW single point on a slab in our DFT code, with a search for lower electronic states (115 atoms): 136 s on 32 vCPUs (AMD EPYC).", "RPBE single point on a slab in our DFT code, with a search for lower electronic states (115 atoms): 124 s on 32 vCPUs (Intel Xeon)."]}